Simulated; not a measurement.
{"formula": "CsRbAu2ZrTe4", "space_group": "P2", "property": "relaxed structure and formation energy", "method": {"name": "r²SCAN+rVV10", "program": "dft"}, "notes": ["A learned potential took the relaxation's first steps, and DFT finished it. No distortion of lower symmetry was looked for, except any that an order of spins or orbitals brings, so the crystal may be unstable against one.", "The values with spin–orbit coupling rest on a further run, with no atom moved. All the others leave it out.", "The hull is built from a list of measured and predicted phases of these elements, in the same method. Most of those were relaxed by a learned potential and then loosely by DFT, which in a few left the potential's cell as it was.", "In our tests the cohesive energies of 22 transition metals missed by 0.4 eV per atom on average, and a compound carries its elements' errors in proportion.", "A label such as Au1 counts that element's sites, in the structure's order.", "Our list of phases has no other structure of this formula, so none was compared.", "The gap in r²SCAN+rVV10 is typically 20 to 30% too narrow, by our tests."], "structure": {"cell": {"a": 6.398, "b": 6.394, "c": 8.132, "beta": 112.7}, "sites": [["Cs", "1a", 0, 0, 0], ["Rb", "1c", 0.5, 0.4917, 0], ["Au", "1b", 0, 0.7465, 0.5], ["Au", "1d", 0.5, 0.2453, 0.5], ["Zr", "1d", 0.5, 0.7432, 0.5], ["Te", "2e", 0.1444, 0.4953, 0.2856], ["Te", "2e", 0.3579, 0.9924, 0.7152]], "relaxed_in": "r²SCAN+rVV10", "before_relaxation": {"source": "a calculated one from the Open Quantum Materials Database", "space_group": "P2", "cell": {"a": 6.506, "b": 6.504, "c": 8.197, "beta": 112.73}, "sites": [["Cs", "1a", 0, 0, 0], ["Rb", "1c", 0.5, 0.4857, 0], ["Au", "1b", 0, 0.7426, 0.5], ["Au", "1d", 0.5, 0.2423, 0.5], ["Zr", "1d", 0.5, 0.7402, 0.5], ["Te", "2e", 0.1488, 0.496, 0.2856], ["Te", "2e", 0.3604, 0.9857, 0.7149]]}}, "values": {"formation_energy_eV_per_atom": -0.877, "energy_above_hull_meV_per_atom": 4, "cohesive_energy_eV_per_atom": 3.68, "band_gap_eV": 1.45, "gap_is_direct": false, "least_direct_gap_eV": 1.62, "density_g_per_cm3": 6.57, "volume_Å3_per_atom": 34.1, "magnetic_order": "none", "formation_energy_with_spin_orbit_eV_per_atom": -0.871, "band_gap_with_spin_orbit_eV": 1.46, "least_direct_gap_with_spin_orbit_eV": 1.58, "dimensions_of_bonding": 3, "is_polar": true, "nearest_neighbours_Å": {"Au–Te": 2.77, "Zr–Te": 2.77, "Cs–Te": 3.82, "Rb–Te": 3.83}, "neighbours": {"Cs": "8 Te at 3.82 to 3.87 Å [CsTe₈ cube]", "Rb": "8 Te at 3.83 to 3.87 Å [RbTe₈ cube]", "Au1 and Au2": "4 Te at 2.77 to 2.78 Å and 2 Zr at 3.18 to 3.21 Å [AuTe₄ tetrahedron]", "Zr": "4 Te at 2.77 Å and 4 Au (1 at 3.18, 2 at 3.20 and 1 at 3.21 Å) [ZrTe₄ tetrahedron]", "Te1 and Te2": "1 Zr at 2.77 Å, 2 Au at 2.77 to 2.78 Å, 2 Cs at 3.82 to 3.87 Å and 2 Rb at 3.83 to 3.87 Å"}, "lowest_mixture_of_other_formulas": [{"formula": "Cs2Au2ZrTe4", "space_group": "C222", "share_of_atoms": 0.5, "formation_energy_eV_per_atom": -0.9, "structure_is_by_analogy": true}, {"formula": "RbAuZrTe3", "space_group": "P2_1/m", "share_of_atoms": 0.333, "formation_energy_eV_per_atom": -0.923, "structure_is_from": "Alexandria"}, {"formula": "RbAuTe", "space_group": "Pmma", "share_of_atoms": 0.167, "formation_energy_eV_per_atom": -0.741, "structure_is_from": "the Materials Project"}], "energy_above_that_mixture_meV_per_atom": 4}, "notes_on_the_results": {"notes": ["Through its 4 Te, each Au shares edges with 2 Zr, and corners with 4 Au (Au–Te–Au 109°). Through its 4 Te, Zr shares edges with 4 Au. That count leaves out Cs and Rb.", "The formation energy is relative to bcc Cs, bcc Rb, fcc Au, ω-Zr (lower in r²SCAN+rVV10 than its usual form) and trigonal Te.", "No moments survive from a start with parallel spins.", "The band gap is indirect, from the zone-boundary point k = (0, 0.5, 0) to the zone-boundary point k = (0, 0, 0.5). The least direct gap lies at Γ. Here k is in the reciprocal axes of the conventional cell."], "on_the_method": {"known_error": "On compounds with a large volume per atom in our tests, it missed measured formation enthalpies by 0.06 eV per atom and volumes by 1.7% on average. Its competing phases and elements may have used any of our builds. Put on one zero, their energies agreed within 0.13 meV per atom in nine of ten, but about one magnetic run in fifty ended in another state."}}, "run_times": {"relaxation_and_ground_state": ["The learned potential PET-MAD, first guess at the structure, which DFT may not use (9 atoms): 13 s on 4 vCPUs (AMD EPYC).", "r²SCAN+rVV10 single point, 3 runs (9 atoms): from 22 s (3×3×3 k-mesh) to 60 s (126 k-points) on 4 vCPUs (Intel Xeon), summing to 2.0 min.", "r²SCAN+rVV10 relaxation (9 atoms, 30 k-points, 5 steps): 38 s on 4 vCPUs (Intel Xeon).", "r²SCAN+rVV10 single point with band energies (9 atoms, 30 k-points, bands at 100 k-points): 21 s on 16 vCPUs (Intel Xeon).", "r²SCAN+rVV10 single point with band energies (9 atoms, 30 k-points, bands at 35 k-points): 50 s on 4 vCPUs (Intel Xeon).", "r²SCAN+rVV10+SOC single point with band energies (9 atoms, 3×3×3 k-mesh, bands at 12 k-points): 37 s on 16 vCPUs (Intel Xeon).", "Together these used 30 vCPU-minutes."]}}